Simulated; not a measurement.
{"formula": "PbZrO3", "space_group": "Amm2", "property": "Seebeck coefficient against doping and temperature", "of": {"carriers": "holes"}, "method": {"name": "Boltzmann equation at a constant relaxation time, on r²SCAN's bands with spin–orbit coupling", "program": "The DFT code and BoltzTraP2 26.3.1"}, "notes": ["BoltzTraP2 interpolated the bands from 308 k-points that symmetry leaves distinct, and misses further points near the edges by about 1 meV.", "Each mass is that of one parabolic band with as many holes and the same conductivity or Seebeck coefficient.", "The values without an axis are for grains of all orientations side by side.", "While one sign of carrier conducts, the coefficient depends on how the relaxation time changes with energy, and not on its length. The second set of values has scattering in proportion to the density of states, which in doped crystals missed measurements by more, nearly always falling short, and sometimes had the wrong sign.", "Doping only moves the Fermi level in the static crystal's bands, which is crude at 10²¹ per cm³. Phonon drag and polarons are left out, and whether the crystal can be so doped or so heated isn't calculated.", "The remaining notes are on the crystal's structure and ground state.", "A real form can lie above another if it is made at high pressure or temperature. DFT can also misrank two forms, as r²SCAN puts rutile above anatase, and hcp Co above bcc.", "The gap in r²SCAN is typically 20 to 30% too narrow, by our tests.", "With spin–orbit coupling a gap in r²SCAN is usually too narrow, so it needn't be nearer the real one than the gap without."], "caution": "Some of these results are doubtful; see the notes after them.", "structure": {"cell": {"a": 4.134, "b": 5.894, "c": 6.024}, "sites": [["Pb", "2a", 0, 0, 0], ["Zr", "2b", 0.5, 0, 0.4408], ["O", "2a", 0, 0, 0.389], ["O", "4e", 0.5, 0.2342, 0.1516]], "relaxed_in": "r²SCAN", "starting_structure": "a calculated one from the Materials Project"}, "values": {"net_doping_per_cm3": [1e+18, 1e+19, 1e+20, 1e+21], "seebeck_coefficient_microvolt_per_K": {"300 K": [450, 256, 95, 73], "600 K": [565, 369, 198, 127], "900 K": [674, 478, 295, 170]}, "seebeck_coefficient_with_scattering_by_density_of_states_microvolt_per_K": {"300 K": [403, 210, 56, -25], "600 K": [486, 290, 107, -18], "900 K": [551, 354, 164, 16]}, "seebeck_coefficient_by_axis_microvolt_per_K": {"a": {"300 K": [450, 254, 91, 50], "600 K": [548, 352, 175, 96], "900 K": [640, 444, 260, 141]}, "b": {"300 K": [453, 258, 101, 93], "600 K": [590, 395, 230, 152], "900 K": [715, 518, 335, 194]}, "c": {"300 K": [450, 256, 100, 81], "600 K": [576, 381, 212, 136], "900 K": [690, 494, 310, 177]}}, "conductivity_over_relaxation_time_1e18_per_ohm_m_s": {"300 K": [0.041, 0.41, 3.8, 27], "600 K": [0.037, 0.37, 3.4, 25], "900 K": [0.03, 0.3, 2.8, 22]}, "conductivity_over_relaxation_time_by_axis_1e18_per_ohm_m_s": {"a": {"300 K": [0.066, 0.67, 6.2, 30], "600 K": [0.057, 0.57, 5.1, 27], "900 K": [0.041, 0.41, 3.7, 24]}, "b": {"300 K": [0.026, 0.26, 2.5, 27], "600 K": [0.026, 0.26, 2.5, 26], "900 K": [0.024, 0.24, 2.4, 23]}, "c": {"300 K": [0.029, 0.29, 2.8, 24], "600 K": [0.028, 0.28, 2.7, 22], "900 K": [0.024, 0.24, 2.3, 20]}}, "fermi_level_below_the_valence_band_top_eV": {"300 K": [-0.07, -0.01, 0.1, 0.3], "600 K": [-0.2, -0.08, 0.06, 0.27], "900 K": [-0.38, -0.2, -0.01, 0.22]}, "conductivity_mass_in_electron_masses": {"300 K": [0.69, 0.69, 0.73, 1.0], "600 K": [0.77, 0.77, 0.82, 1.1], "900 K": [0.95, 0.95, 1.0, 1.3]}, "seebeck_mass_in_electron_masses": {"300 K": [0.72, 0.71, 0.73, 2.5], "600 K": [0.87, 0.88, 1.0, 2.4], "900 K": [1.4, 1.4, 1.5, 2.5]}, "highest_power_factor_over_relaxation_time_1e10_W_per_m_K2_s": {"300 K": 15, "600 K": 40, "900 K": 64}, "doping_at_that_power_factor_per_cm3": {"300 K": 1e+21, "600 K": 1e+21, "900 K": 1e+21}, "seebeck_coefficient_at_that_power_factor_microvolt_per_K": {"300 K": 73, "600 K": 127, "900 K": 170}, "with_a_coefficient_of_at_least_100_microvolt_per_K": {"highest_power_factor_over_relaxation_time_1e10_W_per_m_K2_s": {"300 K": 3.6}, "doping_at_that_power_factor_per_cm3": {"300 K": 5e+19}, "seebeck_coefficient_at_that_power_factor_microvolt_per_K": {"300 K": 135}}, "gap_of_these_bands_eV": 2.84}, "ground_state": {"method": "r²SCAN", "program": "dft", "energy_above_hull_meV_per_atom": 41, "magnetic_order": "none"}, "notes_on_the_results": {"notes": ["The bands have a gap of 2.84 eV, against a gap of 3.12 eV without spin–orbit coupling.", "Within 0.3 eV of their top, the valence bands have maxima at the zone-boundary point k = (0.5, 0, 0) (one valley), at the zone-boundary point k = (0, 0.5, 0.5) (2 valleys, 0.24 eV lower) and at the zone-boundary point k = (0.5, 0, 1) (one valley, 0.29 eV lower). Here k is in the reciprocal axes of the conventional cell. Valleys with a barrier of under 15 meV between them count as one.", "The highest power factor is sought among the dopings of 10¹⁷ to 10²¹ per cm³ that give the coefficient the carriers' own sign, and leave the Fermi level within 0.5 eV of the gap. At 300, 600 and 900 K it is still rising at one of those limits. At 300 K its coefficient is under 100 μV/K in size, so the carriers' own conduction of heat would leave a poor thermoelectric.", "The remaining notes are on the crystal's structure and ground state.", "Another structure of this formula, a measured one (COD 2003071) in space group Pbam, lies 8 meV per atom below the crystal."], "on_the_method": {"known_error": "In our only tests with gaps over 1 eV in r²SCAN, on three oxides and TiCoSb, whose gaps reach 2.2 eV, it fell short of all 14 measured coefficients, typically by a third."}}, "run_times": {"this_property": ["r²SCAN+SOC single point with band energies, 3 runs (5 atoms, 128 k-points): from 8 s (bands at 96 k-points) to 9 s (bands at 104 k-points) on 16 vCPUs (AMD EPYC), summing to 26 s.", "BoltzTraP2, band interpolation and Boltzmann transport (5 atoms, 8 bands, 308 irreducible k-points): 9 s on 4 vCPUs (AMD EPYC).", "BoltzTraP2, band interpolation and search for valleys (5 atoms, 8 bands, 308 irreducible k-points): 5 s on 4 vCPUs (AMD EPYC).", "Together these used 7.9 vCPU-minutes."]}}